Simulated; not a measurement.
{"formula": "K2CoBr2F2", "space_group": "C2/m", "property": "refractive index and optical absorption", "method": {"name": "r²SCAN+U by independent particles, moved to HSE06's gap, without excitons, local fields, phonons or spin–orbit coupling", "program": "dft", "known_error": "We have no test on magnets, and in our tests on 54 other crystals with direct gaps over 1.2 eV, it missed the refractive index measured below the gap by 3% on average."}, "notes": ["In a magnet one shift for all transitions is crude, and those within an ion's own shell, which colour many such crystals, are missing.", "The onsets share the error of HSE06's gap. In our tests on 44 magnetic insulators of 3d metals, HSE06 missed the measured gap, mostly an edge of absorption, by 0.7 eV on average, and was usually too wide.", "Coordinates of k are in the reciprocal axes of the conventional cell.", "The remaining notes are on the crystal's structure and ground state.", "In our tests on five chlorides and bromides, the gap in r²SCAN with a U was up to 1.5 eV too narrow. We have tested no fluoride, whose gap may be several eV too narrow.", "r²SCAN+U can choose the wrong magnetic order, or give one to a crystal that really has none."], "caution": "The crystal's structure or ground state is in some doubt; see the notes after the results.", "values": {"refractive_index_at_long_wavelengths": 1.65, "electronic_permittivity": 2.72, "refractive_index_at_589_nm": 1.67, "refractive_index_at_589_nm_by_polarisation": {"at 18° from a": 1.62, "at 13° from c": 1.69, "along b": 1.71}, "birefringence_at_long_wavelengths": 0.084, "birefringence_at_589_nm": 0.095, "abbe_number": 41, "onset_of_direct_absorption_at_1_per_μm_eV": 5.24, "onset_above_band_gap_eV": 0.54, "onset_of_direct_absorption_at_10_per_μm_eV": 5.88, "direct_absorption_at_589_nm_per_μm": 0, "efficiency_of_an_ideal_solar_cell_0.5_μm_thick_by_direct_absorption_percent": 0.0}, "structure": {"cell": {"a": 12.605, "b": 4.002, "c": 7.415, "beta": 121.72}, "sites": [["K", "4i", 0.1874, 0, 0.733], ["Co", "2a", 0, 0, 0], ["Br", "4i", 0.4513, 0, 0.7164], ["F", "4i", 0.1705, 0, 0.0713]], "relaxed_in": "r²SCAN+U (U = 2.3 eV on Co)", "starting_structure": "a calculated one from the Alexandria database"}, "ground_state": {"method": "r²SCAN+U", "program": "dft", "energy_above_hull_meV_per_atom": 39, "magnetic_order": "ferromagnetic", "kind_of_order_is_decided_in_this_method": false}, "notes_on_the_results": {"notes": ["Every transition is moved up by 1.14 eV, which makes the least direct gap 4.69 eV, as in HSE06. That is also its band gap.", "The transition across r²SCAN+U's least direct gap, at the zone-boundary point k = (0.5, 0.5, 0), is forbidden or nearly so: its Kane energy 2|p|²/m is under 0.01 eV. No transition at that point up to 3.0 eV higher has a mean Kane energy of 1 eV.", "Direct absorption that is under 1 per μm, but can still matter in a thick piece, begins at the least direct gap of 4.69 eV.", "Some polarisation reaches 1 per μm at 5.21 eV, and at 5.47 eV all of them do, a spread of 0.26 eV. The first polarisation lies along b and the last at 45° from c, 90° apart.", "Up to 12 eV, the mean ε₂, smoothed by 0.1 eV, has peaks of 1.7 at 6.1 eV, 1.3 at 7.0 eV and 4.0 at 10.0 eV.", "The remaining notes are on the crystal's structure and ground state.", "The magnetic order is undecided, since the lowest states are too close to rank with confidence."]}, "run_times": {"this_property": ["HSE06 single point with band energies (7 atoms, 36 k-points, bands at 4 k-points, spin-polarised): 60 s on 16 vCPUs (Intel Xeon).", "r²SCAN+U single point with independent-particle optics (7 atoms, 288 k-points, 69 bands, k·p interpolation between the k-points, spin-polarised): 34 s on 16 vCPUs (Intel Xeon).", "r²SCAN+U single point with independent-particle optics (7 atoms, 288 k-points, 1 k-point for the optics, 21 empty bands, spin-polarised): 35 s on 16 vCPUs (Intel Xeon).", "Together these used 34 vCPU-minutes."]}}